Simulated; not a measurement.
{"formula": "FeCoZn2", "space_group": "P4mm", "property": "magnetic moments under pressure", "method": {"name": "r²SCAN, from cells of slightly less and more volume with the shape and atoms relaxed, at 0 K", "program": "dft", "known_error": "In our tests of r²SCAN on three strongly magnetic metals, the net moment's fall with pressure was within 12% of the measured one in two of them, but three times too small in YFe₂, and in 29 crystals whose d ln m/d ln V was 1 or more, another meta-GGA found no magnetic order in half, and typically differed by a factor of two in the rest."}, "notes": ["The remaining notes are on the crystal's structure and ground state.", "r²SCAN puts the magnetic metals Cr, Fe and Co too low in energy beside many of their compounds, so one that has been made can seem unstable, most of all where that element is among its competing phases.", "r²SCAN can give a metal moments that are too large, or that the real one lacks, and can choose the wrong order."], "structure": {"cell": {"a": 2.937, "c": 5.808}, "sites": [["Fe", "1a", 0, 0, 0], ["Co", "1b", 0.5, 0.5, 0.21], ["Zn", "1a", 0, 0, 0.4626], ["Zn", "1b", 0.5, 0.5, 0.7395]], "relaxed_in": "r²SCAN", "starting_structure": "a calculated one from the Alexandria database"}, "values": {"log_moment_slope_with_log_volume": 0.45, "hydrostatic_bulk_modulus_GPa": 132}, "ground_state": {"method": "r²SCAN", "program": "dft", "energy_above_hull_meV_per_atom": 81, "magnetic_order": "antiferromagnetic"}, "notes_on_the_results": {"notes": ["With 2% less and more volume (steps of 0.02 in ln V), and the shape and atoms relaxed, in the same magnetic order, the pressure changes by +2.78 and −2.52 GPa, which is a bulk modulus of 132 GPa. Each 1% of volume changes a by 0.27% and c by 0.46%.", "The integral of the spin density's size, which is 1.31 μB per atom, changes by −0.92% when squeezed and by +0.87% when stretched, so d ln m/d ln V is 0.45."]}, "run_times": {"this_property": ["r²SCAN relaxation in a fixed cell, 5 runs (8 atoms, 864 k-points, spin-polarised): from 10 s (2 steps) to 30 s (4 steps) on 16 vCPUs (Intel Xeon), summing to 1.8 min."]}}